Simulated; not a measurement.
{"material": "amorphous Zn₅₆Ga₂₄In₁₀Sn₁₀ oxide", "family": "amorphous oxide semiconductors", "design": {"base": "Zn", "second": "In", "second_percent": 10, "third": "Ga", "third_percent": 24, "fourth": "Sn", "fourth_percent": 10}, "nominal_atomic_percent": {"Ga": 10.57, "In": 4.41, "O": 55.95, "Sn": 4.41, "Zn": 24.67}, "method": "One cell of this glass, which learned potentials quenched from the melt and DFT then relaxed. One cell's values scatter about the glass's. Springs kept the hot anions from pairing. So fast a quench leaves more disorder than a real glass has, and the composition may really crystallise or unmix. VASP then calculated the cells in r²SCAN+rVV10 at one k-point, without spin. A cell counts as relaxed if no force is over 0.15 eV/Å. A learned potential proposes how the ions follow a strain or a field, and directions in which it slides are pinned. That can leave one cell's modulus a fifth too high. The moduli are Voigt's averages, an upper bound. Neighbours are counted within 1.32 times the cation's usual distance to its three nearest anions, and their means are over the cations. The mean bond length averages each kind of bond's median. The formation energy is from the elements' crystals and molecules, whose runs had their own cutoff and k-meshes, with no correction. The electrons' responses are plain r²SCAN's. ε∞ is from our DFT code, by perturbation theory on a 3×3×3 mesh, with the cells as VASP had relaxed them. The ions' part of κ is VASP's, with Born charges from a finite field at one k-point. The spectrum is VASP's, of independent electrons on a 3×3×3 mesh, with the empty bands raised by HSE06's shift. Tauc's line is fitted where α is 30,000 to 200,000 per cm, and no gap is given where it ends well below the cells' lowest transitions. The index is at 633 nm, from our DFT code's ε∞, with that spectrum's dispersion.", "check_against_measurements": {"summary": "Against measurements on dense films and bulk glasses of oxides and oxynitrides, this method's mean error, and its root-mean-square error in a change, were: density 1% low and 5% (45 cases); Young's modulus 18% low and 21% (29 cases); index 1% high and 3% (34 cases); dielectric constant κ 3% low and 37% (76 cases); Tauc gap 13% low and 23% (31 cases, and 1 with no value). Over amorphous materials of all sorts, they were 1% high and 2% for 50 bond lengths, and 1% high and 13% for 53 coordination numbers. No formation energy or thermal conductivity was compared. Those cases had ε∞ from VASP's finite field at one k-point, so the index and κ with our DFT code's ε∞ haven't been compared with measurements.", "properties": {"density": {"bar": "met", "least_change_taken_as_resolved": "12%"}, "Young's modulus": {"bar": "missed, with an error in a change of 21% (23% among films), against a bar of 11% and 64% for predicting no change", "least_change_taken_as_resolved": "26%"}, "refractive index": {"bar": "missed, with an error in a change of 4.1% among films, against a bar of 3.5% and 19% for predicting no change", "least_change_taken_as_resolved": "7%"}, "dielectric constant κ": {"bar": "missed, with an error in a change of 37% (45% among films), against a bar of 15% and 90% for predicting no change", "least_change_taken_as_resolved": "57%"}, "mean bond length": {"bar": "missed, with an error in a change of 2.7% among films, against a bar of 2% and 22% for predicting no change", "least_change_taken_as_resolved": "4%"}, "mean coordination number": {"bar": "missed, with an error in a change of 13% (15% among films), against a bar of 10% and 69% for predicting no change", "least_change_taken_as_resolved": "17%"}}}, "atoms_in_the_cell": {"Ga": 11, "In": 5, "O": 57, "Sn": 4, "Zn": 25}, "density_g_per_cm3": 5.761, "youngs_modulus_gpa": 87.834, "mean_coordination": 4.511, "mean_bond_length_angstrom": 1.986, "formation_energy_ev_per_atom": -1.711, "static_dielectric_constant": 12.968, "refractive_index": 2.086, "bulk_modulus_gpa": 84.82, "shear_modulus_gpa": 33.085, "electronic_dielectric_constant": 4.118, "hse06_gap_between_levels_at_gamma_ev": 2.335, "failures": [], "structure_from_the_learned_potential": {"cubic_cell_side_angstrom": 10.834, "positions_angstrom": {"Ga": [[8.621, 8.945, 8.71], [3.557, 4.47, 0.462], [1.064, 5.397, 4.74], [0.488, 7.126, 9.795], [5.336, 3.678, 8.168], [1.463, 1.78, 1.914], [8.72, 2.841, 9.996], [10.365, 7.186, 6.697], [0.492, 1.696, 8.57], [0.214, 10.082, 6.721], [4.509, 1.949, 2.765]], "In": [[3.52, 1.519, 10.458], [6.7, 6.101, 1.599], [5.773, 9.732, 0.348], [3.931, 5.34, 3.21], [6.845, 10.532, 3.165]], "O": [[4.089, 4.708, 9.56], [2.188, 2.172, 9.004], [2.85, 0.939, 2.929], [6.232, 2.99, 6.622], [8.356, 4.665, 1.887], [5.135, 1.631, 1.056], [2.715, 5.727, 1.449], [9.986, 7.441, 8.492], [3.446, 9.302, 5.062], [2.626, 2.93, 1.011], [0.541, 0.412, 5.209], [6.083, 5.568, 7.84], [6.988, 3.432, 9.524], [2.746, 6.16, 4.717], [8.83, 1.866, 5.935], [8.724, 4.916, 7.191], [0.734, 8.462, 6.085], [6.286, 0.007, 6.434], [6.003, 1.475, 3.78], [1.357, 3.556, 4.612], [1.342, 0.408, 0.692], [9.626, 4.405, 9.788], [7.675, 9.973, 1.339], [9.304, 9.932, 7.268], [0.262, 2.848, 7.145], [3.455, 1.388, 5.883], [3.812, 10.324, 10.713], [8.882, 7.346, 5.624], [10.805, 6.232, 3.575], [7.171, 5.299, 4.842], [1.202, 5.496, 9.202], [0.654, 5.705, 6.543], [7.214, 7.944, 7.977], [4.112, 3.425, 3.803], [9.609, 9.449, 10.268], [8.155, 7.322, 2.559], [7.525, 6.424, 10.519], [2.56, 8.386, 2.314], [8.557, 10.276, 4.27], [8.223, 2.081, 0.824], [5.772, 7.932, 5.351], [9.334, 3.729, 4.305], [1.066, 10.774, 8.179], [10.568, 6.988, 0.643], [4.846, 1.916, 8.778], [5.284, 4.466, 1.305], [7.118, 10.269, 9.527], [4.847, 7.892, 10.451], [5.086, 9.787, 2.406], [10.426, 9.024, 2.675], [5.053, 6.927, 2.562], [3.722, 4.131, 7.032], [3.31, 7.325, 7.671], [1.725, 8.435, 10.038], [10.69, 1.799, 2.907], [9.756, 1.447, 9.481], [4.171, 10.101, 7.973]], "Sn": [[7.017, 6.738, 6.304], [10.673, 2.385, 5.199], [7.896, 3.683, 5.83], [2.848, 5.482, 8.125]], "Zn": [[10.34, 10.738, 3.396], [6.01, 7.006, 9.251], [7.834, 5.207, 8.946], [9.084, 8.347, 3.986], [8.136, 0.057, 6.102], [3.608, 7.416, 1.02], [3.162, 0.961, 7.738], [0.848, 7.487, 2.328], [5.904, 0.326, 8.343], [8.903, 5.68, 3.592], [4.984, 9.319, 6.405], [4.483, 8.416, 3.675], [10.585, 4.566, 7.992], [5.411, 1.537, 5.63], [8.537, 0.24, 10.752], [9.343, 5.567, 0.501], [3.098, 3.252, 5.468], [9.146, 8.488, 1.192], [9.064, 2.936, 2.396], [2.574, 0.113, 4.711], [0.652, 10.061, 10.134], [2.812, 10.104, 1.582], [6.377, 3.009, 0.551], [2.588, 7.768, 5.883], [3.4, 8.817, 9.163]]}}, "structure_relaxed_by_dft": {"cubic_cell_side_angstrom": 10.793, "positions_angstrom": {"Ga": [[8.565, 8.905, 8.699], [3.509, 4.49, 0.456], [1.081, 5.361, 4.709], [0.488, 7.07, 9.781], [5.332, 3.671, 8.161], [1.443, 1.81, 1.912], [8.658, 2.812, 9.922], [10.305, 7.083, 6.689], [0.485, 1.646, 8.52], [0.22, 10.005, 6.686], [4.527, 1.917, 2.766]], "In": [[3.498, 1.536, 10.413], [6.664, 6.146, 1.542], [5.738, 9.746, 0.377], [3.987, 5.333, 3.198], [6.843, 10.455, 3.208]], "O": [[4.078, 4.718, 9.516], [2.165, 2.179, 8.962], [2.832, 0.957, 2.917], [6.225, 2.963, 6.623], [8.246, 4.634, 1.86], [5.117, 1.647, 1.034], [2.679, 5.737, 1.482], [9.932, 7.368, 8.483], [3.4, 9.28, 5.068], [2.573, 2.951, 0.975], [0.539, 0.392, 5.185], [6.072, 5.56, 7.795], [6.943, 3.471, 9.494], [2.77, 6.12, 4.699], [8.791, 1.851, 5.879], [8.737, 4.872, 7.16], [0.702, 8.374, 6.049], [6.261, 0.001, 6.397], [6.061, 1.497, 3.759], [1.361, 3.522, 4.552], [1.297, 0.428, 0.692], [9.602, 4.363, 9.765], [7.644, 9.926, 1.36], [9.277, 9.879, 7.262], [0.276, 2.804, 7.089], [3.452, 1.388, 5.846], [3.772, 10.299, 10.683], [8.834, 7.264, 5.597], [10.751, 6.213, 3.583], [7.086, 5.263, 4.814], [1.216, 5.44, 9.203], [0.716, 5.647, 6.542], [7.156, 7.945, 7.906], [4.121, 3.411, 3.776], [9.587, 9.392, 10.242], [8.123, 7.302, 2.564], [7.53, 6.464, 10.448], [2.565, 8.38, 2.345], [8.564, 10.203, 4.278], [8.19, 2.061, 0.81], [5.735, 7.929, 5.276], [9.293, 3.739, 4.277], [1.095, 10.685, 8.152], [10.54, 6.928, 0.672], [4.829, 1.906, 8.753], [5.244, 4.5, 1.298], [7.096, 10.224, 9.506], [4.855, 7.884, 10.436], [5.052, 9.827, 2.433], [10.421, 8.982, 2.647], [5.042, 6.951, 2.531], [3.726, 4.111, 6.995], [3.304, 7.303, 7.654], [1.746, 8.365, 10.051], [10.623, 1.798, 2.911], [9.679, 1.408, 9.39], [4.16, 10.069, 7.944]], "Sn": [[6.947, 6.728, 6.245], [10.629, 2.364, 5.15], [7.861, 3.669, 5.803], [2.823, 5.453, 8.069]], "Zn": [[10.311, 10.69, 3.36], [5.952, 7.006, 9.181], [7.844, 5.24, 8.899], [9.125, 8.287, 3.988], [8.114, 0.045, 6.104], [3.562, 7.415, 0.994], [3.159, 0.969, 7.697], [0.88, 7.428, 2.328], [5.89, 0.32, 8.312], [8.834, 5.657, 3.575], [4.955, 9.289, 6.373], [4.389, 8.415, 3.632], [10.58, 4.497, 7.99], [5.399, 1.542, 5.6], [8.524, 0.227, 10.738], [9.312, 5.517, 0.519], [3.095, 3.25, 5.431], [9.118, 8.44, 1.187], [8.975, 2.916, 2.404], [2.541, 0.121, 4.691], [0.669, 10.001, 10.111], [2.766, 10.093, 1.593], [6.365, 3.049, 0.585], [2.571, 7.729, 5.862], [3.386, 8.801, 9.129]]}}, "run_times": ["r²SCAN response to a field in our DFT code, 4 runs (98 to 102 atoms): 27 to 31 s each on one H100."]}